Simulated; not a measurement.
{"formula": "CaYCo", "space_group": "C2/m", "property": "magnetic ground state among collinear orders", "method": {"name": "r²SCAN", "program": "dft", "known_error": "On metals of V to Ni other than oxides and halides in our tests, it told rightly whether a magnet has a net moment or is an antiferromagnet in 82 of 96, made strong magnets' net moments 14% too large on average, and gave moments to 13 of 22 that have no magnetic order. Its competing phases and elements may have used any of our builds. Put on one zero, their energies agreed within 0.13 meV per atom in nine of ten, but about one magnetic run in fifty ended in another state."}, "notes": ["The moments are spins alone, and a site's is that within a sphere whose radius is about 0.4 of its atom's shortest bond.", "r²SCAN puts the magnetic metals Cr, Fe and Co too low in energy beside many of their compounds, so one that has been made can seem unstable, most of all where that element is among its competing phases.", "Plain r²SCAN's moments in the antiferromagnetic metals that we tested were about right where the measured ones are large, but 1 to 2 μB too high where those are about 2 μB or less. Plain r²SCAN also gives moments, small or large, to many metals that have no magnetic order."], "caution": "Some of these results are doubtful; see the notes after them.", "values": {"magnetic_order": "antiferromagnetic", "kind_of_order_is_decided_in_this_method": true, "net_moment_μB_per_formula_unit": 0.0, "site_moments_μB": {"Ca": [0.06, -0.06], "Co": [1.52, -1.52]}, "list_of_orders": [{"order": "the ground state's order (spins opposed in none of the Co–Co pairs at 2.27 Å, all at 4.97 Å and all at 7.56 Å)", "energy_meV_per_magnetic_atom": -13.7}, {"order": "parallel spins", "energy_meV_per_magnetic_atom": 0}, {"order": "spins opposed in none of the Co–Co pairs at 2.27 Å, none at 4.97 Å and all at 7.56 Å", "energy_meV_per_magnetic_atom": 8.3}, {"order": "spins opposed in none of the Co–Co pairs at 2.27 Å, all at 4.97 Å and none at 7.56 Å", "energy_meV_per_magnetic_atom": 14.6}, {"order": "spins opposed in all of the Co–Co pairs at 2.27 Å, none at 4.97 Å and none at 7.56 Å (0.7 μB on Co)", "energy_meV_per_magnetic_atom": 247}]}, "structure": {"cell": {"a": 15.303, "b": 3.9, "c": 5.614, "beta": 101.26}, "sites": [["Ca", "4i", 0.0829, 0, 0.2931], ["Y", "4i", 0.3347, 0, 0.1619], ["Co", "4i", 0.2589, 0, 0.605]], "relaxed_in": "r²SCAN", "starting_structure": "a calculated one from the Alexandria database"}, "ground_state": {"method": "r²SCAN", "program": "dft", "energy_above_hull_meV_per_atom": 99}, "notes_on_the_results": {"notes": ["By their coarse meshes of k-points, the list's energies can be several meV off.", "Spins are parallel out to 3.90 Å, and opposed in all of the Co–Co pairs at 4.90 Å and in all at 5.61 Å.", "This is the lowest state found from 14 collinear starts. The list's distances and energies, per Co, are from rougher runs with fewer k-points, on the structure relaxed from parallel spins. With the two compared states relaxed and with the full k-points, this state lies 23 meV per Co below parallel spins. The list leaves out further states, from +115 up."]}}